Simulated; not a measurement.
{"material": "amorphous Ti₀.₇Nb₀.₃O₁.₅₆N₀.₃₉ on GaN", "family": "amorphous insulators on GaN and silicon carbide", "design": {"channel": "GaN", "host": "Ti", "guest": "Nb", "share": 0.3, "nitrogen": 0.2}, "what": "one periodic stack of amorphous Ti₀.₇Nb₀.₃O₁.₅₆N₀.₃₉ and GaN(0001), with two interfaces", "formula": "Ga120Nb11Ti26H18N135O66", "method": "Quenched from the melt with the learned potential PET-MAD, and partly relaxed in r²SCAN with the channel's inner planes held. The barriers use this stack's line-up, HSE06 edges for the channel, and dielectric-dependent PBE0 edges for the vibrating glass. The channel is two mirrored halves, whose backs are capped with hydrogen and face each other across a gap.", "check_against_measurements": {"summary": "Barriers for holes were compared with 18 photoemission values from three groups, mostly of simple oxides on GaN. A change of insulator within one group's values was 0.63 eV off, against 1.03 eV for predicting no change, but among the metal oxides alone it was hardly better than predicting no change. Barriers for electrons failed the same check (1.6 eV off, no better than no change), and oxynitrides, the interface's own dipole and the other properties are unchecked.", "properties": {"barrier for holes": {"bar": "missed, with an error in a change of 0.63 eV, where 0.5 was allowed and predicting no change gives 1.03", "least_change_taken_as_resolved": "0.65 eV"}}, "failed": {"barrier for electrons": "an error in a change of 1.63 eV, against a bar of 0.50 and 1.60 for predicting no change"}}, "known_limit": "Against 12 measured cases on GaN and SiC, ten of this method's conduction edges were within about 0.8 eV, as often high as low. MgO's was about 3 eV too low, and that of an oxide of Al and Ti 1.5 eV too high. So a change in the barrier for electrons between insulators was no better than predicting none.", "caveats": ["By our own rule, a cell is partly crystallised if its cations' strongest Bragg peak is over half a perfect crystal's. Glassy ones have 0.15 to 0.4 of it, and some lie between.", "The hybrid's gaps of these glasses can miss those of real films by about 2 eV either way. Silica's is 9.9 eV against a measured 8.9 (Afanas'ev and Stesmans, 2000), and MgO's barriers on GaN are 2.3 eV for holes and 0.1 for electrons, against a measured 1.2 and 2.8 (Supardan and colleagues, 2019)."], "against_photoemission": "This very pair wasn't compared. In the check's TiO₂ on GaN, the insulator's conduction edge over the channel's valence edge is 0.53 eV above one group's measured value, and the barrier for holes is 0.34 eV above one group's measured value. Nitrogen moves the valence edge, and this design may miss by another amount.", "quench_ps": 13.8, "partly_crystallised": false, "strongest_bragg_peak_of_the_cations": 0.288, "barriers_ev": {"electrons": 0.156, "holes": 0.293}, "r2scan_gap_at_one_k_point_ev": 2.068, "largest_force_left_ev_angstrom": 0.14, "structure_from_learned_potential": {"lattice_angstrom": [[9.567, 5.524, 0.0], [-9.567, 5.524, 0.0], [0.0, 0.0, 45.403]], "sites_fractional": [["Ga", 0.9972, 0.503, 0.6155], ["Ga", 0.1621, 0.8336, 0.617], ["Ga", 0.0074, 0.003, 0.6233], ["Ga", 0.1624, 0.333, 0.6179], ["Ga", 0.3313, 0.6725, 0.6185], ["Ga", 0.3374, 0.1704, 0.618], ["Ga", 0.4973, 0.5021, 0.6188], ["Ga", 0.6671, 0.8368, 0.618], ["Ga", 0.4988, 0.0029, 0.6172], ["Ga", 0.6691, 0.3355, 0.614], ["Ga", 0.831, 0.6673, 0.6157], ["Ga", 0.8284, 0.1648, 0.6174], ["N", 0.1644, 0.6685, 0.6031], ["N", 0.3309, 0.0009, 0.6036], ["N", 0.169, 0.169, 0.6051], ["N", 0.329, 0.5028, 0.6052], ["N", 0.5003, 0.8357, 0.6037], ["N", 0.5009, 0.3387, 0.6033], ["N", 0.6629, 0.6688, 0.6043], ["N", 0.8395, 0.0017, 0.6055], ["N", 0.6646, 0.1652, 0.602], ["N", 0.8331, 0.503, 0.6014], ["N", 0.9976, 0.8371, 0.6042], ["N", 0.9963, 0.3331, 0.6036], ["Ga", 0.1668, 0.6672, 0.5604], ["Ga", 0.3333, 0.0003, 0.5607], ["Ga", 0.1664, 0.1661, 0.5616], ["Ga", 0.3326, 0.5004, 0.5614], ["Ga", 0.5002, 0.8336, 0.5609], ["Ga", 0.4995, 0.3341, 0.5605], ["Ga", 0.6656, 0.6668, 0.5609], ["Ga", 0.8353, 0.0001, 0.5618], ["Ga", 0.6665, 0.1658, 0.5598], ["Ga", 0.8336, 0.5005, 0.5594], ["Ga", 0.0, 0.835, 0.5611], ["Ga", 0.9994, 0.3329, 0.5607], ["N", 0.0, 0.5, 0.5467], ["N", 0.1667, 0.8333, 0.5467], ["N", 0.0, 0.0, 0.5467], ["N", 0.1667, 0.3333, 0.5467], ["N", 0.3333, 0.6667, 0.5467], ["N", 0.3333, 0.1667, 0.5467], ["N", 0.5, 0.5, 0.5467], ["N", 0.6667, 0.8333, 0.5467], ["N", 0.5, 0.0, 0.5467], ["N", 0.6667, 0.3333, 0.5467], ["N", 0.8333, 0.6667, 0.5467], ["N", 0.8333, 0.1667, 0.5467], ["Ga", 0.0, 0.5, 0.5036], ["Ga", 0.1667, 0.8333, 0.5036], ["Ga", 0.0, 0.0, 0.5036], ["Ga", 0.1667, 0.3333, 0.5036], ["Ga", 0.3333, 0.6667, 0.5036], ["Ga", 0.3333, 0.1667, 0.5036], ["Ga", 0.5, 0.5, 0.5036], ["Ga", 0.6667, 0.8333, 0.5036], ["Ga", 0.5, 0.0, 0.5036], ["Ga", 0.6667, 0.3333, 0.5036], ["Ga", 0.8333, 0.6667, 0.5036], ["Ga", 0.8333, 0.1667, 0.5036], ["N", 0.1667, 0.6667, 0.4895], ["N", 0.3333, 1.0, 0.4895], ["N", 0.1667, 0.1667, 0.4895], ["N", 0.3333, 0.5, 0.4895], ["N", 0.5, 0.8333, 0.4895], ["N", 0.5, 0.3333, 0.4895], ["N", 0.6667, 0.6667, 0.4895], ["N", 0.8333, 1.0, 0.4895], ["N", 0.6667, 0.1667, 0.4895], ["N", 0.8333, 0.5, 0.4895], ["N", 0.0, 0.8333, 0.4895], ["N", 1.0, 0.3333, 0.4895], ["Ga", 0.1667, 0.6667, 0.4464], ["Ga", 0.3333, 1.0, 0.4464], ["Ga", 0.1667, 0.1667, 0.4464], ["Ga", 0.3333, 0.5, 0.4464], ["Ga", 0.5, 0.8333, 0.4464], ["Ga", 0.5, 0.3333, 0.4464], ["Ga", 0.6667, 0.6667, 0.4464], ["Ga", 0.8333, 1.0, 0.4464], ["Ga", 0.6667, 0.1667, 0.4464], ["Ga", 0.8333, 0.5, 0.4464], ["Ga", 0.0, 0.8333, 0.4464], ["Ga", 1.0, 0.3333, 0.4464], ["N", 0.0, 0.5, 0.4323], ["N", 0.1667, 0.8333, 0.4323], ["N", 0.0, 0.0, 0.4323], ["N", 0.1667, 0.3333, 0.4323], ["N", 0.3333, 0.6667, 0.4323], ["N", 0.3333, 0.1667, 0.4323], ["N", 0.5, 0.5, 0.4323], ["N", 0.6667, 0.8333, 0.4323], ["N", 0.5, 0.0, 0.4323], ["N", 0.6667, 0.3333, 0.4323], ["N", 0.8333, 0.6667, 0.4323], ["N", 0.8333, 0.1667, 0.4323], ["Ga", 0.0, 0.5, 0.3892], ["Ga", 0.1667, 0.8333, 0.3892], ["Ga", 0.0, 0.0, 0.3892], ["Ga", 0.1667, 0.3333, 0.3892], ["Ga", 0.3333, 0.6667, 0.3892], ["Ga", 0.3333, 0.1667, 0.3892], ["Ga", 0.5, 0.5, 0.3892], ["Ga", 0.6667, 0.8333, 0.3892], ["Ga", 0.5, 0.0, 0.3892], ["Ga", 0.6667, 0.3333, 0.3892], ["Ga", 0.8333, 0.6667, 0.3892], ["Ga", 0.8333, 0.1667, 0.3892], ["N", 0.1667, 0.6667, 0.3751], ["N", 0.3333, 1.0, 0.3751], ["N", 0.1667, 0.1667, 0.3751], ["N", 0.3333, 0.5, 0.3751], ["N", 0.5, 0.8333, 0.3751], ["N", 0.5, 0.3333, 0.3751], ["N", 0.6667, 0.6667, 0.3751], ["N", 0.8333, 1.0, 0.3751], ["N", 0.6667, 0.1667, 0.3751], ["N", 0.8333, 0.5, 0.3751], ["N", 0.0, 0.8333, 0.3751], ["N", 1.0, 0.3333, 0.3751], ["H", 0.3333, 1.0, 0.3526], ["H", 0.1667, 0.1667, 0.3526], ["H", 0.3333, 0.5, 0.3526], ["H", 0.5, 0.8333, 0.3526], ["H", 0.6667, 0.6667, 0.3526], ["H", 0.6667, 0.1667, 0.3526], ["H", 0.8333, 0.5, 0.3526], ["H", 0.0, 0.8333, 0.3526], ["H", 1.0, 0.3333, 0.3526], ["Ga", 0.9946, 0.5004, 0.0023], ["Ga", 0.1644, 0.8345, 0.9994], ["Ga", 0.0013, 0.0088, 0.9983], ["Ga", 0.1626, 0.3395, 0.9983], ["Ga", 0.3323, 0.6713, 0.0007], ["Ga", 0.3326, 0.1759, 0.999], ["Ga", 0.4967, 0.5041, 0.9998], ["Ga", 0.6626, 0.8368, 0.9982], ["Ga", 0.4985, 0.0031, 0.001], ["Ga", 0.6643, 0.3358, 0.0023], ["Ga", 0.8329, 0.6702, 0.9991], ["Ga", 0.8305, 0.1708, 0.0001], ["N", 0.1638, 0.6687, 0.0143], ["N", 0.3299, 0.0045, 0.0123], ["N", 0.1659, 0.1741, 0.0136], ["N", 0.3295, 0.5025, 0.0142], ["N", 0.4988, 0.837, 0.0147], ["N", 0.4981, 0.3391, 0.0144], ["N", 0.6668, 0.6716, 0.0124], ["N", 0.831, 0.0021, 0.0125], ["N", 0.6638, 0.1676, 0.0154], ["N", 0.8299, 0.5044, 0.0149], ["N", 0.9993, 0.8397, 0.0126], ["N", 0.9971, 0.335, 0.0147], ["Ga", 0.1669, 0.6671, 0.0573], ["Ga", 0.3329, 0.0009, 0.0566], ["Ga", 0.1666, 0.1679, 0.0566], ["Ga", 0.3324, 0.4997, 0.057], ["Ga", 0.5004, 0.8337, 0.0573], ["Ga", 0.4993, 0.3341, 0.0572], ["Ga", 0.6668, 0.6674, 0.0564], ["Ga", 0.833, 0.0, 0.0563], ["Ga", 0.6667, 0.1665, 0.0578], ["Ga", 0.8328, 0.5008, 0.0577], ["Ga", 1.0, 0.8345, 0.0564], ["Ga", 0.0002, 0.3331, 0.0574], ["N", 0.0, 0.5, 0.0713], ["N", 0.1667, 0.8333, 0.0713], ["N", 0.0, 0.0, 0.0713], ["N", 0.1667, 0.3333, 0.0713], ["N", 0.3333, 0.6667, 0.0713], ["N", 0.3333, 0.1667, 0.0713], ["N", 0.5, 0.5, 0.0713], ["N", 0.6667, 0.8333, 0.0713], ["N", 0.5, 0.0, 0.0713], ["N", 0.6667, 0.3333, 0.0713], ["N", 0.8333, 0.6667, 0.0713], ["N", 0.8333, 0.1667, 0.0713], ["Ga", 0.0, 0.5, 0.1144], ["Ga", 0.1667, 0.8333, 0.1144], ["Ga", 0.0, 0.0, 0.1144], ["Ga", 0.1667, 0.3333, 0.1144], ["Ga", 0.3333, 0.6667, 0.1144], ["Ga", 0.3333, 0.1667, 0.1144], ["Ga", 0.5, 0.5, 0.1144], ["Ga", 0.6667, 0.8333, 0.1144], ["Ga", 0.5, 0.0, 0.1144], ["Ga", 0.6667, 0.3333, 0.1144], ["Ga", 0.8333, 0.6667, 0.1144], ["Ga", 0.8333, 0.1667, 0.1144], ["N", 0.1667, 0.6667, 0.1285], ["N", 0.3333, 1.0, 0.1285], ["N", 0.1667, 0.1667, 0.1285], ["N", 0.3333, 0.5, 0.1285], ["N", 0.5, 0.8333, 0.1285], ["N", 0.5, 0.3333, 0.1285], ["N", 0.6667, 0.6667, 0.1285], ["N", 0.8333, 1.0, 0.1285], ["N", 0.6667, 0.1667, 0.1285], ["N", 0.8333, 0.5, 0.1285], ["N", 0.0, 0.8333, 0.1285], ["N", 1.0, 0.3333, 0.1285], ["Ga", 0.1667, 0.6667, 0.1716], ["Ga", 0.3333, 1.0, 0.1716], ["Ga", 0.1667, 0.1667, 0.1716], ["Ga", 0.3333, 0.5, 0.1716], ["Ga", 0.5, 0.8333, 0.1716], ["Ga", 0.5, 0.3333, 0.1716], ["Ga", 0.6667, 0.6667, 0.1716], ["Ga", 0.8333, 1.0, 0.1716], ["Ga", 0.6667, 0.1667, 0.1716], ["Ga", 0.8333, 0.5, 0.1716], ["Ga", 0.0, 0.8333, 0.1716], ["Ga", 1.0, 0.3333, 0.1716], ["N", 0.0, 0.5, 0.1857], ["N", 0.1667, 0.8333, 0.1857], ["N", 0.0, 0.0, 0.1857], ["N", 0.1667, 0.3333, 0.1857], ["N", 0.3333, 0.6667, 0.1857], ["N", 0.3333, 0.1667, 0.1857], ["N", 0.5, 0.5, 0.1857], ["N", 0.6667, 0.8333, 0.1857], ["N", 0.5, 0.0, 0.1857], ["N", 0.6667, 0.3333, 0.1857], ["N", 0.8333, 0.6667, 0.1857], ["N", 0.8333, 0.1667, 0.1857], ["Ga", 0.0, 0.5, 0.2288], ["Ga", 0.1667, 0.8333, 0.2288], ["Ga", 0.0, 0.0, 0.2288], ["Ga", 0.1667, 0.3333, 0.2288], ["Ga", 0.3333, 0.6667, 0.2288], ["Ga", 0.3333, 0.1667, 0.2288], ["Ga", 0.5, 0.5, 0.2288], ["Ga", 0.6667, 0.8333, 0.2288], ["Ga", 0.5, 0.0, 0.2288], ["Ga", 0.6667, 0.3333, 0.2288], ["Ga", 0.8333, 0.6667, 0.2288], ["Ga", 0.8333, 0.1667, 0.2288], ["N", 0.1667, 0.6667, 0.2429], ["N", 0.3333, 1.0, 0.2429], ["N", 0.1667, 0.1667, 0.2429], ["N", 0.3333, 0.5, 0.2429], ["N", 0.5, 0.8333, 0.2429], ["N", 0.5, 0.3333, 0.2429], ["N", 0.6667, 0.6667, 0.2429], ["N", 0.8333, 1.0, 0.2429], ["N", 0.6667, 0.1667, 0.2429], ["N", 0.8333, 0.5, 0.2429], ["N", 0.0, 0.8333, 0.2429], ["N", 1.0, 0.3333, 0.2429], ["H", 0.3333, 1.0, 0.2654], ["H", 0.1667, 0.1667, 0.2654], ["H", 0.3333, 0.5, 0.2654], ["H", 0.5, 0.8333, 0.2654], ["H", 0.6667, 0.6667, 0.2654], ["H", 0.6667, 0.1667, 0.2654], ["H", 0.8333, 0.5, 0.2654], ["H", 0.0, 0.8333, 0.2654], ["H", 1.0, 0.3333, 0.2654], ["O", 0.8957, 0.9223, 0.8113], ["Nb", 0.4736, 0.4709, 0.6994], ["Ti", 0.9548, 0.9675, 0.7611], ["Nb", 0.0778, 0.4441, 0.8413], ["N", 0.9411, 0.666, 0.7082], ["O", 0.3011, 0.3037, 0.7021], ["O", 0.1198, 0.0378, 0.7837], ["O", 0.2554, 0.6058, 0.7384], ["O", 0.4157, 0.0988, 0.7724], ["O", 0.9786, 0.4913, 0.8074], ["Ti", 0.1204, 0.1832, 0.6872], ["Ti", 0.9987, 0.3756, 0.9341], ["Ti", 0.6887, 0.3458, 0.8846], ["O", 0.1, 0.641, 0.8541], ["N", 0.4983, 0.0181, 0.6597], ["O", 0.7978, 0.471, 0.85], ["O", 0.3257, 0.2582, 0.8162], ["O", 0.231, 0.9041, 0.7089], ["O", 0.4777, 0.5044, 0.659], ["Nb", 0.46, 0.7964, 0.8089], ["O", 0.6427, 0.3057, 0.9626], ["O", 0.0468, 0.7799, 0.9004], ["O", 0.3699, 0.0573, 0.8569], ["O", 0.0923, 0.9575, 0.8557], ["O", 0.3493, 0.6851, 0.9601], ["Ti", 0.3923, 0.2539, 0.9217], ["O", 0.6199, 0.4229, 0.6943], ["O", 0.4962, 0.6733, 0.7723], ["N", 0.95, 0.7116, 0.8163], ["N", 0.9517, 0.1304, 0.7659], ["N", 0.8024, 0.1582, 0.6599], ["Nb", 0.8693, 0.2112, 0.7442], ["O", 0.0313, 0.9827, 0.7228], ["O", 0.1428, 0.7926, 0.9587], ["O", 0.7027, 0.1789, 0.7631], ["Ti", 0.5239, 0.0633, 0.7497], ["O", 0.8319, 0.5383, 0.9018], ["N", 0.6245, 0.0039, 0.9067], ["Ti", 0.4301, 0.729, 0.7369], ["O", 0.1601, 0.8365, 0.6579], ["O", 0.9827, 0.2062, 0.9114], ["N", 0.2694, 0.6452, 0.8023], ["O", 0.5685, 0.2664, 0.8176], ["O", 0.9692, 0.4933, 0.9612], ["O", 0.5459, 0.2253, 0.9118], ["Ti", 0.7775, 0.8583, 0.8428], ["Nb", 0.6333, 0.6173, 0.7705], ["Nb", 0.4847, 0.976, 0.8731], ["O", 0.7427, 0.048, 0.7179], ["O", 0.4736, 0.8821, 0.7657], ["Nb", 0.6503, 0.9928, 0.6811], ["O", 0.3343, 0.2125, 0.9591], ["O", 0.6698, 0.1847, 0.8659], ["O", 0.0005, 0.409, 0.7551], ["O", 0.7946, 0.7865, 0.7586], ["O", 0.0958, 0.5412, 0.9137], ["O", 0.6385, 0.8432, 0.9573], ["Ti", 0.8171, 0.5153, 0.6813], ["O", 0.5153, 0.9964, 0.8172], ["Ti", 0.6604, 0.1797, 0.9419], ["N", 0.1217, 0.352, 0.8087], ["Ti", 0.181, 0.2428, 0.7911], ["Ti", 0.5028, 0.3734, 0.8318], ["N", 0.222, 0.1034, 0.9085], ["Ti", 0.8016, 0.1424, 0.887], ["O", 0.3225, 0.7181, 0.6574], ["N", 0.6333, 0.5331, 0.808], ["O", 0.4119, 0.6747, 0.9096], ["O", 0.8022, 0.5192, 0.7652], ["O", 0.8245, 0.6405, 0.6555], ["N", 0.329, 0.8755, 0.8985], ["Ti", 0.3331, 0.8602, 0.6777], ["Ti", 0.1269, 0.7004, 0.805], ["O", 0.5128, 0.0043, 0.9594], ["Ti", 0.5343, 0.2194, 0.6773], ["Nb", 0.0617, 0.8633, 0.6943], ["Ti", 0.3432, 0.5215, 0.9392], ["O", 0.5492, 0.4848, 0.7427], ["O", 0.6903, 0.3295, 0.6542], ["Ti", 0.1172, 0.1873, 0.9326], ["O", 0.4954, 0.6443, 0.7106], ["N", 0.0512, 0.015, 0.6652], ["Nb", 0.942, 0.3259, 0.6789], ["O", 0.8111, 0.737, 0.864], ["O", 0.9762, 0.4909, 0.6565], ["O", 0.1179, 0.3065, 0.6586], ["N", 0.1504, 0.3634, 0.9554], ["O", 0.3184, 0.3702, 0.9141], ["N", 0.8639, 0.3834, 0.7085], ["O", 0.0234, 0.0528, 0.9583], ["Ti", 0.1784, 0.4828, 0.7742], ["O", 0.6645, 0.8616, 0.6591], ["O", 0.4649, 0.8698, 0.7073], ["Ti", 0.9478, 0.5547, 0.7415], ["Ti", 0.9181, 0.6558, 0.8709], ["O", 0.8599, 0.6667, 0.9581], ["Ti", 0.2125, 0.9633, 0.8865], ["Ti", 0.418, 0.0853, 0.8135], ["O", 0.5316, 0.1418, 0.7132], ["Ti", 0.0622, 0.9158, 0.8184], ["O", 0.3828, 0.1907, 0.658], ["O", 0.2523, 0.3728, 0.7623], ["O", 0.0861, 0.6871, 0.765], ["Ti", 0.5084, 0.8504, 0.9368], ["O", 0.4771, 0.5191, 0.9595], ["O", 0.5417, 0.3779, 0.8708], ["Nb", 0.8172, 0.5267, 0.8096], ["O", 0.008, 0.237, 0.7085], ["O", 0.8003, 0.0076, 0.8626], ["N", 0.4159, 0.7961, 0.8528], ["O", 0.6136, 0.7797, 0.8216], ["Nb", 0.998, 0.6599, 0.937], ["O", 0.2246, 0.8954, 0.81], ["O", 0.2393, 0.5101, 0.8639], ["Ti", 0.2809, 0.6799, 0.8827], ["O", 0.8246, 0.2016, 0.96], ["O", 0.8072, 0.2981, 0.912], ["O", 0.9397, 0.3006, 0.8604]]}, "structure_after_r2scan": {"lattice_angstrom": [[9.567, 5.524, 0.0], [-9.567, 5.524, 0.0], [0.0, 0.0, 45.403]], "sites_fractional": [["Ga", 0.0002, 0.5004, 0.616], ["Ga", 0.1661, 0.8327, 0.6166], ["Ga", 0.0108, 0.0012, 0.6237], ["Ga", 0.1669, 0.3326, 0.6168], ["Ga", 0.3343, 0.6706, 0.6191], ["Ga", 0.3406, 0.1683, 0.6187], ["Ga", 0.5016, 0.5009, 0.6198], ["Ga", 0.6692, 0.8347, 0.6184], ["Ga", 0.501, 0.0007, 0.6176], ["Ga", 0.6707, 0.3329, 0.6144], ["Ga", 0.8376, 0.6681, 0.6184], ["Ga", 0.8299, 0.1617, 0.6176], ["N", 0.1673, 0.6659, 0.6033], ["N", 0.3343, 0.0002, 0.6035], ["N", 0.1721, 0.1673, 0.6051], ["N", 0.3345, 0.5027, 0.6053], ["N", 0.5024, 0.8336, 0.6039], ["N", 0.5033, 0.337, 0.6037], ["N", 0.6689, 0.6674, 0.6054], ["N", 0.8414, 0.9992, 0.6056], ["N", 0.667, 0.1634, 0.6021], ["N", 0.8356, 0.5027, 0.6026], ["N", 0.0009, 0.8358, 0.6044], ["N", 0.9985, 0.3307, 0.6037], ["Ga", 0.1672, 0.6668, 0.5606], ["Ga", 0.3338, 0.0005, 0.5607], ["Ga", 0.1668, 0.1654, 0.5617], ["Ga", 0.3338, 0.5009, 0.5615], ["Ga", 0.5003, 0.8335, 0.561], ["Ga", 0.4996, 0.3339, 0.5608], ["Ga", 0.667, 0.6667, 0.5616], ["Ga", 0.8354, 0.9997, 0.5619], ["Ga", 0.6666, 0.1655, 0.5599], ["Ga", 0.8339, 0.5011, 0.5601], ["Ga", 0.9998, 0.8346, 0.5614], ["Ga", 0.9994, 0.3326, 0.5606], ["N", 0.0, 0.5, 0.5467], ["N", 0.1667, 0.8333, 0.5467], ["N", 0.0, 0.0, 0.5467], ["N", 0.1667, 0.3333, 0.5467], ["N", 0.3333, 0.6667, 0.5467], ["N", 0.3333, 0.1667, 0.5467], ["N", 0.5, 0.5, 0.5467], ["N", 0.6667, 0.8333, 0.5467], ["N", 0.5, 0.0, 0.5467], ["N", 0.6667, 0.3333, 0.5467], ["N", 0.8333, 0.6667, 0.5467], ["N", 0.8333, 0.1667, 0.5467], ["Ga", 0.0, 0.5, 0.5036], ["Ga", 0.1667, 0.8333, 0.5036], ["Ga", 0.0, 0.0, 0.5036], ["Ga", 0.1667, 0.3333, 0.5036], ["Ga", 0.3333, 0.6667, 0.5036], ["Ga", 0.3333, 0.1667, 0.5036], ["Ga", 0.5, 0.5, 0.5036], ["Ga", 0.6667, 0.8333, 0.5036], ["Ga", 0.5, 0.0, 0.5036], ["Ga", 0.6667, 0.3333, 0.5036], ["Ga", 0.8333, 0.6667, 0.5036], ["Ga", 0.8333, 0.1667, 0.5036], ["N", 0.1667, 0.6667, 0.4895], ["N", 0.3333, 1.0, 0.4895], ["N", 0.1667, 0.1667, 0.4895], ["N", 0.3333, 0.5, 0.4895], ["N", 0.5, 0.8333, 0.4895], ["N", 0.5, 0.3333, 0.4895], ["N", 0.6667, 0.6667, 0.4895], ["N", 0.8333, 1.0, 0.4895], ["N", 0.6667, 0.1667, 0.4895], ["N", 0.8333, 0.5, 0.4895], ["N", 0.0, 0.8333, 0.4895], ["N", 1.0, 0.3333, 0.4895], ["Ga", 0.1667, 0.6667, 0.4464], ["Ga", 0.3333, 1.0, 0.4464], ["Ga", 0.1667, 0.1667, 0.4464], ["Ga", 0.3333, 0.5, 0.4464], ["Ga", 0.5, 0.8333, 0.4464], ["Ga", 0.5, 0.3333, 0.4464], ["Ga", 0.6667, 0.6667, 0.4464], ["Ga", 0.8333, 1.0, 0.4464], ["Ga", 0.6667, 0.1667, 0.4464], ["Ga", 0.8333, 0.5, 0.4464], ["Ga", 0.0, 0.8333, 0.4464], ["Ga", 1.0, 0.3333, 0.4464], ["N", 0.0, 0.5, 0.4323], ["N", 0.1667, 0.8333, 0.4323], ["N", 0.0, 0.0, 0.4323], ["N", 0.1667, 0.3333, 0.4323], ["N", 0.3333, 0.6667, 0.4323], ["N", 0.3333, 0.1667, 0.4323], ["N", 0.5, 0.5, 0.4323], ["N", 0.6667, 0.8333, 0.4323], ["N", 0.5, 0.0, 0.4323], ["N", 0.6667, 0.3333, 0.4323], ["N", 0.8333, 0.6667, 0.4323], ["N", 0.8333, 0.1667, 0.4323], ["Ga", 0.0, 0.5, 0.3892], ["Ga", 0.1667, 0.8333, 0.3892], ["Ga", 0.0, 0.0, 0.3892], ["Ga", 0.1667, 0.3333, 0.3892], ["Ga", 0.3333, 0.6667, 0.3892], ["Ga", 0.3333, 0.1667, 0.3892], ["Ga", 0.5, 0.5, 0.3892], ["Ga", 0.6667, 0.8333, 0.3892], ["Ga", 0.5, 0.0, 0.3892], ["Ga", 0.6667, 0.3333, 0.3892], ["Ga", 0.8333, 0.6667, 0.3892], ["Ga", 0.8333, 0.1667, 0.3892], ["N", 0.1667, 0.6667, 0.3751], ["N", 0.3333, 1.0, 0.3751], ["N", 0.1667, 0.1667, 0.3751], ["N", 0.3333, 0.5, 0.3751], ["N", 0.5, 0.8333, 0.3751], ["N", 0.5, 0.3333, 0.3751], ["N", 0.6667, 0.6667, 0.3751], ["N", 0.8333, 1.0, 0.3751], ["N", 0.6667, 0.1667, 0.3751], ["N", 0.8333, 0.5, 0.3751], ["N", 0.0, 0.8333, 0.3751], ["N", 1.0, 0.3333, 0.3751], ["H", 0.3333, 1.0, 0.3526], ["H", 0.1667, 0.1667, 0.3526], ["H", 0.3333, 0.5, 0.3526], ["H", 0.5, 0.8333, 0.3526], ["H", 0.6667, 0.6667, 0.3526], ["H", 0.6667, 0.1667, 0.3526], ["H", 0.8333, 0.5, 0.3526], ["H", 0.0, 0.8333, 0.3526], ["H", 1.0, 0.3333, 0.3526], ["Ga", 0.9965, 0.4972, 0.0005], ["Ga", 0.1628, 0.83, 0.9995], ["Ga", 0.002, 0.0033, 0.9991], ["Ga", 0.1634, 0.3331, 0.9989], ["Ga", 0.3328, 0.667, 0.9999], ["Ga", 0.3332, 0.1711, 0.9991], ["Ga", 0.4953, 0.5, 0.9998], ["Ga", 0.6632, 0.8327, 0.9988], ["Ga", 0.4995, 0.9984, 0.0004], ["Ga", 0.6642, 0.3307, 0.0017], ["Ga", 0.831, 0.6666, 0.0001], ["Ga", 0.8314, 0.1671, 0.0005], ["N", 0.1641, 0.6647, 0.0139], ["N", 0.3305, 0.9999, 0.0122], ["N", 0.1668, 0.169, 0.0141], ["N", 0.3288, 0.499, 0.0145], ["N", 0.4987, 0.8329, 0.0147], ["N", 0.4991, 0.3355, 0.0142], ["N", 0.665, 0.667, 0.0131], ["N", 0.8323, 0.9988, 0.0129], ["N", 0.664, 0.1635, 0.0155], ["N", 0.8316, 0.5003, 0.0142], ["N", 0.9983, 0.8346, 0.0134], ["N", 0.9981, 0.3333, 0.0145], ["Ga", 0.1667, 0.6663, 0.0569], ["Ga", 0.333, 0.0003, 0.0564], ["Ga", 0.1669, 0.1675, 0.0568], ["Ga", 0.3323, 0.4996, 0.057], ["Ga", 0.5, 0.8332, 0.0572], ["Ga", 0.4995, 0.3338, 0.057], ["Ga", 0.6662, 0.6668, 0.0566], ["Ga", 0.8331, 0.9996, 0.0564], ["Ga", 0.6664, 0.1659, 0.0577], ["Ga", 0.8333, 0.5001, 0.0572], ["Ga", 0.9999, 0.8339, 0.0567], ["Ga", 0.0003, 0.3334, 0.0572], ["N", 0.0, 0.5, 0.0713], ["N", 0.1667, 0.8333, 0.0713], ["N", 0.0, 0.0, 0.0713], ["N", 0.1667, 0.3333, 0.0713], ["N", 0.3333, 0.6667, 0.0713], ["N", 0.3333, 0.1667, 0.0713], ["N", 0.5, 0.5, 0.0713], ["N", 0.6667, 0.8333, 0.0713], ["N", 0.5, 0.0, 0.0713], ["N", 0.6667, 0.3333, 0.0713], ["N", 0.8333, 0.6667, 0.0713], ["N", 0.8333, 0.1667, 0.0713], ["Ga", 0.0, 0.5, 0.1144], ["Ga", 0.1667, 0.8333, 0.1144], ["Ga", 0.0, 0.0, 0.1144], ["Ga", 0.1667, 0.3333, 0.1144], ["Ga", 0.3333, 0.6667, 0.1144], ["Ga", 0.3333, 0.1667, 0.1144], ["Ga", 0.5, 0.5, 0.1144], ["Ga", 0.6667, 0.8333, 0.1144], ["Ga", 0.5, 0.0, 0.1144], ["Ga", 0.6667, 0.3333, 0.1144], ["Ga", 0.8333, 0.6667, 0.1144], ["Ga", 0.8333, 0.1667, 0.1144], ["N", 0.1667, 0.6667, 0.1285], ["N", 0.3333, 1.0, 0.1285], ["N", 0.1667, 0.1667, 0.1285], ["N", 0.3333, 0.5, 0.1285], ["N", 0.5, 0.8333, 0.1285], ["N", 0.5, 0.3333, 0.1285], ["N", 0.6667, 0.6667, 0.1285], ["N", 0.8333, 1.0, 0.1285], ["N", 0.6667, 0.1667, 0.1285], ["N", 0.8333, 0.5, 0.1285], ["N", 0.0, 0.8333, 0.1285], ["N", 1.0, 0.3333, 0.1285], ["Ga", 0.1667, 0.6667, 0.1716], ["Ga", 0.3333, 1.0, 0.1716], ["Ga", 0.1667, 0.1667, 0.1716], ["Ga", 0.3333, 0.5, 0.1716], ["Ga", 0.5, 0.8333, 0.1716], ["Ga", 0.5, 0.3333, 0.1716], ["Ga", 0.6667, 0.6667, 0.1716], ["Ga", 0.8333, 1.0, 0.1716], ["Ga", 0.6667, 0.1667, 0.1716], ["Ga", 0.8333, 0.5, 0.1716], ["Ga", 0.0, 0.8333, 0.1716], ["Ga", 1.0, 0.3333, 0.1716], ["N", 0.0, 0.5, 0.1857], ["N", 0.1667, 0.8333, 0.1857], ["N", 0.0, 0.0, 0.1857], ["N", 0.1667, 0.3333, 0.1857], ["N", 0.3333, 0.6667, 0.1857], ["N", 0.3333, 0.1667, 0.1857], ["N", 0.5, 0.5, 0.1857], ["N", 0.6667, 0.8333, 0.1857], ["N", 0.5, 0.0, 0.1857], ["N", 0.6667, 0.3333, 0.1857], ["N", 0.8333, 0.6667, 0.1857], ["N", 0.8333, 0.1667, 0.1857], ["Ga", 0.0, 0.5, 0.2288], ["Ga", 0.1667, 0.8333, 0.2288], ["Ga", 0.0, 0.0, 0.2288], ["Ga", 0.1667, 0.3333, 0.2288], ["Ga", 0.3333, 0.6667, 0.2288], ["Ga", 0.3333, 0.1667, 0.2288], ["Ga", 0.5, 0.5, 0.2288], ["Ga", 0.6667, 0.8333, 0.2288], ["Ga", 0.5, 0.0, 0.2288], ["Ga", 0.6667, 0.3333, 0.2288], ["Ga", 0.8333, 0.6667, 0.2288], ["Ga", 0.8333, 0.1667, 0.2288], ["N", 0.1667, 0.6667, 0.2429], ["N", 0.3333, 1.0, 0.2429], ["N", 0.1667, 0.1667, 0.2429], ["N", 0.3333, 0.5, 0.2429], ["N", 0.5, 0.8333, 0.2429], ["N", 0.5, 0.3333, 0.2429], ["N", 0.6667, 0.6667, 0.2429], ["N", 0.8333, 1.0, 0.2429], ["N", 0.6667, 0.1667, 0.2429], ["N", 0.8333, 0.5, 0.2429], ["N", 0.0, 0.8333, 0.2429], ["N", 1.0, 0.3333, 0.2429], ["H", 0.3333, 1.0, 0.2654], ["H", 0.1667, 0.1667, 0.2654], ["H", 0.3333, 0.5, 0.2654], ["H", 0.5, 0.8333, 0.2654], ["H", 0.6667, 0.6667, 0.2654], ["H", 0.6667, 0.1667, 0.2654], ["H", 0.8333, 0.5, 0.2654], ["H", 0.0, 0.8333, 0.2654], ["H", 1.0, 0.3333, 0.2654], ["O", 0.9093, 0.9081, 0.8129], ["Nb", 0.4964, 0.4693, 0.7006], ["Ti", 0.9517, 0.9323, 0.7624], ["Nb", 0.0891, 0.4181, 0.8394], ["N", 0.9494, 0.6368, 0.7097], ["O", 0.3231, 0.3067, 0.7032], ["O", 0.1208, 0.998, 0.7817], ["O", 0.2615, 0.5859, 0.7363], ["O", 0.4359, 0.0638, 0.7706], ["O", 0.9845, 0.4671, 0.8091], ["Ti", 0.1471, 0.1874, 0.6837], ["Ti", 0.0088, 0.3535, 0.9332], ["Ti", 0.6981, 0.3247, 0.8836], ["O", 0.1035, 0.6129, 0.8579], ["N", 0.5001, 0.0112, 0.66], ["O", 0.8057, 0.4487, 0.8503], ["O", 0.3241, 0.2051, 0.8149], ["O", 0.2215, 0.8785, 0.7084], ["O", 0.4962, 0.5044, 0.6602], ["Nb", 0.4628, 0.7662, 0.8106], ["O", 0.6494, 0.2942, 0.9625], ["O", 0.0514, 0.7591, 0.9016], ["O", 0.3786, 0.0315, 0.8573], ["O", 0.0975, 0.9167, 0.8564], ["O", 0.3472, 0.6753, 0.9596], ["Ti", 0.3974, 0.2351, 0.9213], ["O", 0.639, 0.4197, 0.6957], ["O", 0.4516, 0.6134, 0.7738], ["N", 0.9553, 0.6852, 0.8162], ["N", 0.9691, 0.1076, 0.7659], ["N", 0.8078, 0.15, 0.6601], ["Nb", 0.8918, 0.1946, 0.7442], ["O", 0.0038, 0.9201, 0.7237], ["O", 0.1271, 0.7826, 0.9597], ["O", 0.7254, 0.1594, 0.7636], ["Ti", 0.5516, 0.0397, 0.7477], ["O", 0.8453, 0.52, 0.9022], ["N", 0.6304, 0.9844, 0.9065], ["Ti", 0.4366, 0.7152, 0.736], ["O", 0.1701, 0.8306, 0.657], ["O", 0.9873, 0.1809, 0.9121], ["N", 0.2684, 0.6177, 0.8044], ["O", 0.5736, 0.2313, 0.8177], ["O", 0.9799, 0.4903, 0.9584], ["O", 0.5563, 0.2122, 0.9119], ["Ti", 0.7785, 0.8285, 0.842], ["Nb", 0.6179, 0.5962, 0.7746], ["Nb", 0.4958, 0.9508, 0.8719], ["O", 0.7493, 0.0318, 0.7182], ["O", 0.5037, 0.8605, 0.7659], ["Nb", 0.6555, 0.9876, 0.6817], ["O", 0.3366, 0.1997, 0.9591], ["O", 0.6781, 0.1617, 0.8656], ["O", 0.0264, 0.3866, 0.756], ["O", 0.7811, 0.7582, 0.7631], ["O", 0.14, 0.5015, 0.9131], ["O", 0.6388, 0.8286, 0.9583], ["Ti", 0.8333, 0.5071, 0.6817], ["O", 0.5185, 0.9656, 0.8186], ["Ti", 0.6662, 0.1668, 0.9418], ["N", 0.1407, 0.3303, 0.807], ["Ti", 0.1816, 0.2058, 0.789], ["Ti", 0.5007, 0.3328, 0.8308], ["N", 0.2321, 0.0802, 0.9088], ["Ti", 0.8106, 0.1197, 0.8865], ["O", 0.3278, 0.7068, 0.6588], ["N", 0.6333, 0.4967, 0.8084], ["O", 0.4241, 0.658, 0.9099], ["O", 0.817, 0.479, 0.7659], ["O", 0.862, 0.6603, 0.6589], ["N", 0.3381, 0.8489, 0.8977], ["Ti", 0.3342, 0.8503, 0.6779], ["Ti", 0.1304, 0.6735, 0.8028], ["O", 0.52, 0.9944, 0.9594], ["Ti", 0.5374, 0.2063, 0.6774], ["Nb", 0.0507, 0.833, 0.6929], ["Ti", 0.334, 0.5018, 0.9377], ["O", 0.5608, 0.4737, 0.7444], ["O", 0.6896, 0.3194, 0.6543], ["Ti", 0.1254, 0.1653, 0.9331], ["O", 0.5254, 0.6478, 0.7129], ["N", 0.0578, 0.0116, 0.6656], ["Nb", 0.956, 0.3136, 0.6786], ["O", 0.8182, 0.7137, 0.863], ["O", 0.9785, 0.4785, 0.6568], ["O", 0.1361, 0.3128, 0.6578], ["N", 0.1499, 0.3388, 0.9567], ["O", 0.3198, 0.3485, 0.9146], ["N", 0.882, 0.366, 0.7093], ["O", 0.0306, 0.0327, 0.959], ["Ti", 0.2211, 0.4676, 0.773], ["O", 0.663, 0.854, 0.6595], ["O", 0.4683, 0.867, 0.7091], ["Ti", 0.9617, 0.5227, 0.7421], ["Ti", 0.9354, 0.6374, 0.87], ["O", 0.8424, 0.6588, 0.9588], ["Ti", 0.2249, 0.9388, 0.8866], ["Ti", 0.4197, 0.0533, 0.8115], ["O", 0.5597, 0.1364, 0.7122], ["Ti", 0.0676, 0.8866, 0.8185], ["O", 0.3813, 0.184, 0.659], ["O", 0.2688, 0.3354, 0.7615], ["O", 0.0985, 0.6674, 0.7642], ["Ti", 0.5105, 0.8322, 0.9365], ["O", 0.4664, 0.5061, 0.9602], ["O", 0.5447, 0.3494, 0.8695], ["Nb", 0.8198, 0.4981, 0.8092], ["O", 0.0221, 0.2164, 0.7069], ["O", 0.7938, 0.9734, 0.8627], ["N", 0.4376, 0.767, 0.8536], ["O", 0.6238, 0.7436, 0.8156], ["Nb", 0.9789, 0.6495, 0.9384], ["O", 0.2314, 0.8683, 0.81], ["O", 0.2531, 0.4887, 0.8615], ["Ti", 0.286, 0.6485, 0.883], ["O", 0.83, 0.191, 0.9605], ["O", 0.8163, 0.2767, 0.911], ["O", 0.9535, 0.2737, 0.8594]]}, "definitions": "The barrier for holes is the channel's valence edge less the insulator's, and that for electrons is the insulator's conduction edge less the channel's. By our own rule, the glass's valence edge passes over one filled level for every 20 anions, which in oxides usually puts it 0.2 to 0.7 eV under the highest, and with nitrogen can put it further. Its conduction edge passes over up to as many empty levels that are spread over fewer than ten atoms.", "run_times": ["r²SCAN and HSE06 on the channel's crystal (4 atoms): 11 s on 16 vCPUs (Intel Xeon).", "melt, quench and vibrations of the glass with PET-MAD, 6 runs (109 atoms): 2,332 to 2,613 s each on 4 vCPUs (AMD EPYC).", "r²SCAN relaxation of the glass in the DFT code, 6 runs (109 atoms): 186 to 731 s each on 16 vCPUs (AMD EPYC, Intel Xeon).", "levels of the glass in the DFT code, once with HSE06 and twice with dielectric-dependent PBE0, 6 runs (109 atoms): 435 to 658 s each on 16 vCPUs (Intel Xeon).", "melt and quench of the insulator on the channel with PET-MAD, 10 runs (286 atoms): 554 to 1,786 s each on 16 vCPUs (AMD EPYC, Intel Xeon).", "r²SCAN relaxation of the stack in the DFT code, 10 runs (376 atoms): 370 to 1,316 s each on 16 vCPUs (AMD EPYC, Intel Xeon)."]}